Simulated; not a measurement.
{"formula": "Sr4CaTe5", "space_group": "I4/mmm", "property": "effective masses", "method": {"name": "r²SCAN+rVV10 without spin–orbit coupling or phonons, as the bare bands' conductivity masses, averaged over each edge's carriers at 300 K", "program": "The DFT code and BoltzTraP2 26.3.1", "known_error": "In our tests against HSE06 with spin–orbit coupling, r²SCAN's mean masses were 8% off for the electrons of 12 semiconductors and 13% off for the holes of nine, which were mostly too light."}, "notes": ["A carrier's mass is the harmonic mean over directions.", "The distance to the next band is the least at one k-point, among the states within 0.1 eV of the edge.", "Spin–orbit coupling on its heavy atoms can change the masses markedly.", "Spin–orbit coupling splits a degenerate valence top, and can make the holes' density-of-states mass lighter.", "Coordinates of k are in the reciprocal axes of the conventional cell.", "The remaining notes are on the crystal's structure and ground state.", "The gap in r²SCAN+rVV10 is typically 20 to 30% too narrow, by our tests.", "With spin–orbit coupling a gap in r²SCAN+rVV10 is usually too narrow, so it needn't be nearer the real one than the gap without."], "values": {"electron_mass_mₑ": 0.36, "electron_masses_by_direction_mₑ": {"in the ab plane": 0.35, "along c": 0.4}, "electron_density_of_states_mass_mₑ": 0.85, "effective_density_of_conduction_states_at_300_K_per_cm3": 2e+19, "conduction_bottom_at": "zone-boundary point k = (0, 0, 1)", "distance_to_the_next_conduction_band_eV": 0.08, "hole_mass_mₑ": 0.67, "hole_masses_by_direction_mₑ": {"in the ab plane": 0.64, "along c": 0.74}, "hole_density_of_states_mass_mₑ": 1.2, "effective_density_of_valence_states_at_300_K_per_cm3": 3.4e+19, "valence_top_at": "Γ", "distance_to_the_next_valence_band_eV": 0.0}, "structure": {"cell": {"a": 4.676, "c": 33.005}, "sites": [["Sr", "4e", 0, 0, 0.199], ["Sr", "4e", 0, 0, 0.4011], ["Ca", "2a", 0, 0, 0], ["Te", "2b", 0, 0, 0.5], ["Te", "4e", 0, 0, 0.0974], ["Te", "4e", 0, 0, 0.3002]], "relaxed_in": "r²SCAN+rVV10", "starting_structure": "a calculated one from the Alexandria database"}, "ground_state": {"method": "r²SCAN+rVV10", "program": "dft", "energy_above_hull_meV_per_atom": 10, "magnetic_order": "none"}, "notes_on_the_results": {"notes": ["Two bands meet at the valence top."]}, "run_times": {"this_property": ["r²SCAN+rVV10 single point with band energies (10 atoms, 25 k-points, bands at 30 k-points): 18 s on 4 vCPUs (AMD EPYC).", "r²SCAN+rVV10 single point with band energies, 5 runs (10 atoms, 25 k-points): from 11 s (bands at 78 k-points) to 19 s (bands at 320 k-points) on 16 vCPUs (AMD EPYC), summing to 71 s.", "BoltzTraP2, band interpolation and Boltzmann transport (10 atoms, 10 bands, 330 irreducible k-points): 17 s on 4 vCPUs (AMD EPYC).", "Together these used 21 vCPU-minutes."]}}